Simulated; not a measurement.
{"formula": "TbInO3", "space_group": "P6_3cm", "property": "the gap in a hybrid that is tuned to an exact condition in this crystal", "method": {"name": "an optimally tuned hybrid, starting from the crystal as relaxed in r²SCAN", "program": "Our DFT code; Quantum ESPRESSO 7.5 and the patched development version 8.0dev_s227 for the tuning; Wannier90 4.0.3", "run_in": "an optimally tuned hybrid", "in_general": "It is a PBE-based variant of Wing et al.'s hybrid (arXiv:2012.03278). Exact exchange has a share 1/ε∞ at long range. At short range it is tuned until removing an electron from a valence Wannier function costs its level's depth. Elements beyond Ni bring spin–orbit coupling. On 16 simple solids' measured cells, ours missed measured gaps by 0.13 eV on average, 0.4 at worst, allowing for omitted zero-point motion. Quantum ESPRESSO gives the energies, Wannier90 the function, pydefect the images' term and our DFT code the bands. Our own scripts find the share and the function's level and spread, and take spin–orbit coupling and off-mesh edges from a simpler hybrid.", "caveats": ["With r²SCAN's permittivity in place of a hybrid's, this version's gaps lay 0.1 eV under the published method's on average in 16 solids, and 0.3 eV under at most.", "Our PAW files hold the 4f electrons of Tb in the core, as those of a trivalent ion, so its 4f moments and levels are left out unless a method treats that shell by name."]}, "notes": ["The crystal as relaxed in r²SCAN was calculated, with no atom moved, in a hybrid based on PBE whose share of exact exchange changes smoothly with the distance between electrons, from one value to another, and is half-way at 1.3 Å. That distance, set by a range parameter of 0.2 per bohr, is held fixed. Quantum ESPRESSO and Wannier90 tuned the share, and our DFT code gave the bands.", "The share at short range was tuned on a Wannier function of the topmost isolated valence bands (9 per formula unit), the one whose mean level was highest in a first trial. Its centre is at O, and its spread is 1.25 Å².", "The 4f electrons of Tb are held in the core, so this is the gap between the other bands, and any 4f level inside it is missed. The hybrid's stated error wasn't measured on such crystals.", "Our DFT code can't include spin–orbit coupling with that core."], "values": {"band_gap_by_the_optimally_tuned_hybrid_in_eV": 4.24, "excess_of_the_least_direct_gap_over_the_band_gap_by_the_optimally_tuned_hybrid_in_eV": 0.25, "tuned_share_of_exact_exchange_at_short_range_in_%": 25.7, "spread_of_the_Wannier_function_that_it's_tuned_on_in_Å²": 1.25}, "structure": {"cell": {"a": 6.312, "c": 12.279}, "sites": [["Tb", "2a", 0, 0, 0], ["Tb", "4b", "1/3", "2/3", 0.0374], ["In", "6c", 0.3335, 0, 0.2712], ["O", "2a", 0, 0, 0.3027], ["O", "4b", "1/3", "2/3", 0.2429], ["O", "6c", 0.3053, 0, 0.1004], ["O", "6c", 0.3626, 0, 0.4402]], "relaxed_in": "r²SCAN", "starting_structure": "a measured one from the Crystallography Open Database"}, "notes_on_the_results": {"notes": ["At long range the share is 24.4%, the inverse of the electronic permittivity, which by perturbation theory in r²SCAN is 4.10, the mean of the principal values 4.07, 4.07 and 4.18.", "In exact theory, taking an electron out of the highest filled level costs just that level's depth. A solid's bands are too spread out to show whether a hybrid obeys this, so it is asked of the function. In a cell of 90 atoms, with 0.46 eV added for the hole's periodic images, taking the electron out cost 0.03 eV more than the depth at a share of 25%, and 0.18 eV less than the depth at a share of 30%. A straight line through those gives the tuned share, 25.7%. An error of a tenth in the images' term would move that by 1.1 points.", "Band gap in the tuned hybrid, without spin–orbit coupling: 4.24 eV, indirect, from a point near k = (0.38, 0, 0) to Γ. The least direct gap is 4.49 eV, at Γ. Here k is in the reciprocal axes of the conventional cell."]}, "run_times": {"this_calculation": ["Our DFT code, r²SCAN DFPT permittivity and Born charges with their ground state (30 atoms, 75 k-points, 144-point k-mesh for the field's response in a reduced basis): 3.6 min on 16 vCPUs (AMD EPYC).", "pydefect, image-charge correction: 1 s on 4 vCPUs (AMD EPYC).", "Our DFT code, PBE0 single point with band energies (30 atoms, 32 k-points, bands at 3 k-points): 3.4 min on 16 vCPUs (AMD EPYC).", "Our DFT code, range-separated hybrid single point (30 atoms, 32 k-points): 1.7 min on 16 vCPUs (AMD EPYC)."]}}